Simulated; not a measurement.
{"property": "formation energy and charge levels of a defect in a 2D semiconductor or insulator", "host": "monolayer WS₂ (2H) under 2% biaxial tension", "formula": "WS2", "defect": "vanadium (V) on a site of W", "symbol": "V_W", "series": ["Atoms on a site of W, in monolayer WS₂ under 2% biaxial tension, with what is put in changing", "V_W in monolayer WS₂, with the biaxial strain changing"], "method": "Plane-wave PAW DFT in our DFT code, on a free-standing monolayer that repeats only in its plane, with no symmetry and no vibrations. r²SCAN+rVV10 made 62 rough relaxations in a cell of 48 sites at one k-point, from different sites, remade bonds, random moves and net spins, and from the lowest neutral shapes among 120 relaxations in the learned potential PET-MAD and in another. r²SCAN+rVV10 relaxed the lowest few at each charge in the main cell of 108 sites at Γ, and HSE06, which has no dispersion here, relaxed the lowest few of those, and each charge's shape at the next. r²SCAN+rVV10 also tried HSE06's lowest. rev-vdW-DF2 relaxed only r²SCAN+rVV10's lowest, or failing that HSE06's. Each of these three functionals has its own lattice, which is strained and held. Forces were brought under 0.025 eV/Å. The charges from −2 to +2 were tried. The screened hybrid is a single point on HSE06's structure. It is r²SCAN with a share of exact exchange that follows the sheet's calculated screening, from 6% at short range to 100% at long range. Spin–orbit coupling is only in the values that name it, which are single points with any moment along the normal. Each listed charge's lowest state in the main cell was tested by our DFT code's search for lower electronic states. A charged cell is corrected to a lone defect by our own form of the dielectric-slab correction (after Komsa and others, Phys. Rev. X 4, 031044), with r²SCAN+rVV10's static polarisabilities and the far atoms' potentials.", "lab_check_and_known_error": "This kind missed its lab check for levels, sites and ionisation energies, and passed it for the type of doping. The levels were measured by tunnelling in Mo and W dichalcogenides on substrates, while these sheets are free, and are themselves uncertain by 0.1 to 0.35 eV. With spin–orbit shifts added, HSE06's one-electron levels missed 21 measured depths by 0.30 eV on average (14% of the gap, against a mark of 10%), mostly by being shallower, and ordered 87% of clearly different pairs rightly. Its charge transition levels missed 12 by 0.29 eV (15%), the screened hybrid's by 0.27 (14%), and both ordered only 55% rightly. HSE06 had the measured type of doping in 24 of 26 cases, and the site, shape or spin in 10 of 14, some of them measured on thicker crystals, and two hosts' ionisation energies missed by 3% on average. Before doubtful measurements were set aside those were 25 of 29, 10 of 15 and, for three hosts, 6%. No formation energy was checked against a measurement. In r²SCAN+rVV10, and mostly in Mo and W dichalcogenides, a cell about twice as large moved formation energies and levels by 0.02 eV on average (under 1% of the mean energy or gap), though a shallow carrier's can move by 0.2. In that functional VASP repeated 49 formation energies to 0.02 eV on average (0.7% of their mean size), and 99 levels to under 0.01 eV (0.3% of the gap). In 59 cases from across this kind, a search with three times the starts found an HSE06 state that was over 0.1 eV lower (4% of a typical gap) at 10 of 195 charges, by up to 0.85 eV, though at none in a Mo or W dichalcogenide.", "definitions": "A defect counts as named while its guests stay near their sites and no other atom leaves its own by most of a bond. Other defects of the same atoms, such as swaps, weren't searched in full. Charge transition levels are thermodynamic, between the lowest shapes and spins found at each charge, and include the weakly screened energy of charging a sheet in vacuum. Of the band gaps, only the screened hybrid's and G₀W₀'s have that energy too, so a level just beyond another method's edge (a negative depth) can be inside a free sheet's gap. The screened hybrid's depths can be a few tenths of an eV too large, as its gap is mostly wider than G₀W₀'s and lacks spin–orbit coupling. A substrate or a dielectric would narrow the gap, and make donors and acceptors shallower. A carrier spreads over the cell if its mean weight on the outer half of the atoms is over 60% of that on all. A charge that is only such a carrier isn't counted, and a method that doesn't hold a charge has no value for its levels. A defect that is positive at mid-gap acts as a donor, and one that is negative as an acceptor, while a neutral one may still be a deep trap. There two charges are given where a level lies within 0.1 eV, and a neutral defect's spread carrier counts as given up. The screening length is 2π times the in-plane polarisability. One-electron levels are Kohn–Sham eigenvalues above that method's valence band, aligned by the far atoms with no charge correction. They're among the ten bands on either side of the last filled one, less those that spread over the cell. Without spin or spin–orbit coupling each holds two electrons. HSE06's solid reservoirs have r²SCAN+rVV10's cells, which are scaled to its own minimum unless they hold layers, chains or molecules. In a limit that is rich in one of the host's elements, the monolayer sets the other's, and no further compound is considered. A method in which the monolayer is unstable against its elements has no such limits. Heights count from the bent sheet, and nearest atoms are in Å from the defect's middle, with z along the normal. Moments are Hirshfeld's. A small v is a vacancy.", "notes": ["HSE06 suits metals poorly, so its formation energies that rest on metallic vanadium are less sure, though the levels don't rest on that. In HSE06, r²SCAN+rVV10 and rev-vdW-DF2 that metal has a cohesion of about 3.5, 4.9 and 5.6 eV an atom.", "At the charge +2, r²SCAN+rVV10 didn't hold a further hole at the defect.", "At the charge -2, r²SCAN+rVV10 didn't hold a further electron at the defect."], "host_values": {"lattice_constants_Å": {"HSE06": [3.222], "r²SCAN+rVV10": [3.233], "rev-vdW-DF2": [3.237]}, "bonds_in_HSE06_Å": {"W–S": [2.41]}, "band_gap_eV": {"HSE06": 1.87, "screened hybrid": 2.42, "r²SCAN+rVV10": 1.47, "rev-vdW-DF2": 1.45, "r²SCAN+rVV10 with spin–orbit coupling": 1.43}, "valence_band_from_the_vacuum_eV": {"HSE06": -6.02, "screened hybrid": -6.32, "r²SCAN+rVV10": -5.82, "rev-vdW-DF2": -5.87, "r²SCAN+rVV10 with spin–orbit coupling": -5.79}, "static_screening_length_in_r²SCAN+rVV10_Å": 39.2, "formation_energy_eV_per_formula_unit": {"HSE06": -2.7, "r²SCAN+rVV10": -2.51, "rev-vdW-DF2": -2.45}}, "formation_energy_when_neutral_eV": {"from non-magnetic bcc V and bcc W": {"HSE06": -0.09, "r²SCAN+rVV10": -0.19, "rev-vdW-DF2": -0.05}, "on the two limits": "They are lower bounds, since a guest's own compounds with the host's elements may form first, which can raise them by several eV.", "W-rich, with V from non-magnetic bcc V": {"HSE06": -0.09, "r²SCAN+rVV10": -0.19, "rev-vdW-DF2": -0.05}, "S-rich, with V from non-magnetic bcc V": {"HSE06": -2.79, "r²SCAN+rVV10": -2.7, "rev-vdW-DF2": -2.5}}, "charge_with_the_Fermi_level_at_mid_gap": {"HSE06": "-1", "screened hybrid": "-1", "r²SCAN+rVV10": "-1", "rev-vdW-DF2": "-1"}, "charges_stable_within_the_gap": {"HSE06": [0, -1], "screened hybrid": [0, -1]}, "charge_transition_levels": [{"transition": "(+1/0)", "caution": "Some of these results are doubtful; see the notes after them.", "from_the_vacuum_eV": {"HSE06": -6.4, "screened hybrid": -6.33, "r²SCAN+rVV10": -6.12, "rev-vdW-DF2": -6.15, "r²SCAN+rVV10 with spin–orbit coupling": -6.1}, "above_the_valence_band_eV": {"HSE06": -0.37, "screened hybrid": -0.01, "r²SCAN+rVV10": -0.3, "rev-vdW-DF2": -0.28, "r²SCAN+rVV10 with spin–orbit coupling": -0.3}, "below_the_conduction_band_eV": {"HSE06": 2.25, "screened hybrid": 2.43, "r²SCAN+rVV10": 1.77, "rev-vdW-DF2": 1.73, "r²SCAN+rVV10 with spin–orbit coupling": 1.73}, "notes_on_the_results": {"caution": ["At the charge +1 the carrier is lower when spread over the cell in HSE06, where a higher state that holds it is counted."]}}, {"transition": "(0/-1)", "from_the_vacuum_eV": {"HSE06": -5.27, "screened hybrid": -5.3, "r²SCAN+rVV10": -5.24, "rev-vdW-DF2": -5.33, "r²SCAN+rVV10 with spin–orbit coupling": -5.22}, "above_the_valence_band_eV": {"HSE06": 0.76, "screened hybrid": 1.02, "r²SCAN+rVV10": 0.57, "rev-vdW-DF2": 0.54, "r²SCAN+rVV10 with spin–orbit coupling": 0.57}, "below_the_conduction_band_eV": {"HSE06": 1.12, "screened hybrid": 1.4, "r²SCAN+rVV10": 0.9, "rev-vdW-DF2": 0.91, "r²SCAN+rVV10 with spin–orbit coupling": 0.86}}], "agreement_of_the_methods": "HSE06, r²SCAN+rVV10 and rev-vdW-DF2 agree on the sign of the formation energy from the elements, and span 0.14 eV, or 74% of the largest. HSE06, screened hybrid, r²SCAN+rVV10 and rev-vdW-DF2 agree on its charge at mid-gap. From the vacuum, the 4 functionals' (+1/0) levels span 0.28 eV, or 15% of HSE06's gap. From the vacuum, the 4 functionals' (0/-1) levels span 0.09 eV, or 5% of HSE06's gap.", "states": [{"charge": 1, "method": "HSE06", "net_spin_μB": 0, "structure": "One V lies on a site of W, with 6 S at 2.36 Å and 6 W at 3.23 Å.", "one_electron_levels_in_the_gap_eV": {"HSE06": ["0.24: empty, 50% on W, 39% on S, 12% on V"], "r²SCAN+rVV10 with spin–orbit coupling": ["0.12 (×2): empty"]}, "charge_correction_eV": 0.72, "nearest_atoms": ["V 0.00 0.00 0.00", "S 0.00 1.83 1.49", "S 1.59 -0.91 1.49", "S 1.58 -0.91 -1.49", "S -1.58 -0.92 1.49", "S 0.00 1.83 -1.49", "S -1.59 -0.91 -1.49", "W 1.62 -2.79 0.00", "W 3.23 -0.01 0.00", "W 1.61 2.80 0.00", "W -1.62 -2.79 0.00", "W -1.61 2.80 0.00", "W -3.23 -0.01 0.00"]}, {"charge": 0, "method": "HSE06", "net_spin_μB": 1, "structure": "One V lies on a site of W, with 6 S at 2.38 Å and 6 W at 3.23 Å.", "largest_moments_μB": ["V 0.83"], "Bader_charges_e": ["V +1.46"], "one_electron_levels_in_the_gap_eV": {"HSE06": ["1.63: up, empty, 62% on W, 21% on S, 17% on V", "0.57: down, empty, 50% on W, 39% on S, 11% on V"], "r²SCAN+rVV10 with spin–orbit coupling": ["0.22: empty", "1.33: empty"]}, "nearest_atoms": ["V 0.00 0.00 0.00", "S 1.60 -0.93 1.50", "S 1.60 -0.93 -1.50", "S -1.61 -0.93 1.50", "S 0.00 1.85 1.50", "S 0.00 1.85 -1.50", "S -1.61 -0.93 -1.50", "W 3.23 -0.01 0.00", "W 1.63 -2.79 0.00", "W 1.60 2.81 0.00", "W -1.63 -2.79 0.00", "W -1.61 2.81 0.00", "W -3.24 -0.01 0.00"]}, {"charge": -1, "method": "HSE06", "net_spin_μB": 0, "structure": "One V lies on a site of W, with 6 S at 2.36 Å and 6 W at 3.22 Å.", "Bader_charges_e": ["V +1.47"], "one_electron_levels_in_the_gap_eV": {"HSE06": ["0.15: filled, 49% on W, 39% on S, 12% on V"], "r²SCAN+rVV10 with spin–orbit coupling": ["0.16 (×2): filled"]}, "charge_correction_eV": 0.77, "nearest_atoms": ["V 0.00 0.00 0.00", "S 0.00 1.82 1.51", "S 0.00 1.82 -1.51", "S 1.57 -0.91 -1.51", "S -1.57 -0.91 1.51", "S -1.57 -0.91 -1.51", "S 1.57 -0.91 1.51", "W -1.61 2.79 0.00", "W 1.61 -2.78 0.00", "W 3.22 0.00 0.00", "W 1.61 2.78 0.00", "W -3.22 0.00 0.00", "W -1.61 -2.79 0.00"]}], "run_times": ["r²SCAN+rVV10 single point in our DFT code (48 atoms): 14 s on 4 vCPUs (AMD EPYC).", "r²SCAN+rVV10 rough relaxations of the search, up to eight in turn, in our DFT code, 15 runs (48 atoms): 45 to 1,485 s each on 4 vCPUs (AMD EPYC, Intel Xeon).", "relaxations with a learned potential, and not DFT (48 atoms): 7 s on one shared H100.", "relaxations with the learned potential PET-MAD, and not DFT (48 atoms): 111 s on 16 vCPUs (AMD EPYC).", "r²SCAN+rVV10 single point in our DFT code, 5 runs (108 atoms): 24 to 169 s each on 16 vCPUs (AMD EPYC, Intel Xeon, Intel Xeon 6975P-C).", "r²SCAN+rVV10 relaxation in our DFT code, 6 runs (108 atoms): 38 to 331 s each on 16 vCPUs (AMD EPYC, Intel Xeon).", "HSE06 single point in our DFT code (108 atoms): 12 s on one H200.", "HSE06 relaxation in our DFT code, 3 runs (108 atoms): 13 to 19 s each on one H100.", "HSE06 search for a lower electronic state in our DFT code, 3 runs (108 atoms): 35 to 81 s each on one H100.", "r²SCAN+rVV10 search for a lower electronic state in our DFT code, 3 runs (108 atoms): 167 to 724 s each on 16 vCPUs (AMD EPYC, Intel Xeon).", "screened hybrid single point in our DFT code (108 atoms): 218 s on 32 vCPUs (AMD EPYC).", "screened hybrid single point with a search for a lower electronic state in our DFT code, 3 runs (108 atoms): 33 to 83 s each on one H100.", "rev-vdW-DF2 single point in our DFT code (108 atoms): 20 s on 16 vCPUs (AMD EPYC).", "rev-vdW-DF2 relaxation with a search for a lower electronic state in our DFT code, 3 runs (108 atoms): 46 to 411 s each on 16 vCPUs (AMD EPYC, Intel Xeon).", "r²SCAN+rVV10 spin–orbit single point in our DFT code (108 atoms): 127 s on 32 vCPUs (Intel Xeon).", "r²SCAN+rVV10 spin–orbit single point with a search for a lower electronic state in our DFT code, 3 runs (108 atoms): 17 to 31 s each on one H100."]}